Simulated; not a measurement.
{"formula": "Li3NiCoMnO6", "space_group": "C2", "property": "magnetic ordering temperature, exchange couplings and magnons", "method": {"name": "r²SCAN+U (U = 2.4 eV on Ni, 2.3 eV on Co and 1.7 eV on Mn) fit to collinear orders' energies, with a classical Monte Carlo", "program": "The DFT code and UppASD 6.0.2", "known_error": "On oxides and fluorides with a U it was mostly too low, and came within a quarter of the measured ordering temperature for 7 of 9 in our first test but only 1 of 11 in a second, where it gave 0.1 to 2 times the measured one, and it was far too high for a ferromagnetic iodide."}, "notes": ["These values belong to the calculated collinear order, which may well not be the real one, and another order would have others.", "The couplings are from the energies of collinear orders, with the relaxed crystal held. 25 runs were made, in cells of up to 24 atoms. The k-meshes have 48 to 100 points.", "The model leaves out anisotropy, which can hold a collinear order against a small gain.", "The Curie–Weiss temperature is much rougher than an ordering temperature, and can have the wrong sign where couplings compete.", "A coupling's neighbours are the number of such pairs that an atom of its first site has, on average.", "With a U the couplings and magnons may still be too strong. Classical spins order too low, which can hide that in the temperature.", "The remaining notes are on the crystal's structure and ground state.", "In our tests on oxides, the gap in r²SCAN with a U missed measured ones by 0.5 eV on average, and was about as often too wide as too narrow.", "r²SCAN+U can choose the wrong magnetic order, or give one to a crystal that really has none."], "caution": "Some of these results are doubtful; see the notes after them.", "structure": {"cell": {"a": 4.962, "b": 8.574, "c": 5.014, "beta": 109.4}, "sites": [["Li", "2a", 0, 0, 0], ["Li", "2a", 0, 0.3328, 0], ["Li", "2a", 0, 0.6704, 0], ["Ni", "2b", 0, 0.1669, 0.5], ["Co", "2b", 0, 0.8336, 0.5], ["Mn", "2b", 0, 0.5, 0.5], ["O", "4c", 0.2223, 0.6654, 0.7264], ["O", "4c", 0.247, 0.4911, 0.2774], ["O", "4c", 0.2498, 0.3442, 0.7246]], "relaxed_in": "r²SCAN+U (U = 2.4 eV on Ni, 2.3 eV on Co and 1.7 eV on Mn)", "starting_structure": "a calculated one from the Materials Project"}, "values": {"neel_temperature_K": null, "mean_field_temperature_K": null, "curie_weiss_temperature_K": -25, "model_keeps_the_order": false, "magnon_bandwidth_meV": null, "mean_spins_with_what_they_induce_μB": {"Ni": 2.0, "Mn": 3.0}, "chief_couplings": [{"pair": "Ni–Mn", "distance_Å": 2.86, "neighbours": 2, "spins": "opposed", "J_meV": -3.88}, {"pair": "Ni–Mn", "distance_Å": 2.86, "neighbours": 1, "spins": "parallel", "J_meV": -3.06}, {"pair": "Ni–Mn", "distance_Å": 5.72, "neighbours": 1, "spins": "parallel", "J_meV": 3.73}, {"pair": "Ni–Mn", "distance_Å": 5.77, "neighbours": 2, "spins": "parallel", "J_meV": 0.2}, {"pair": "Ni–Mn", "distance_Å": 6.43, "neighbours": 2, "spins": "parallel", "J_meV": 0.02}, {"pair": "Ni–Ni", "distance_Å": 4.96, "neighbours": 6, "spins": "67% opposed", "J_meV": -0.11}, {"pair": "Ni–Ni", "distance_Å": 5.76, "neighbours": 2, "spins": "parallel", "J_meV": -0.05}, {"pair": "Ni–Ni", "distance_Å": 6.43, "neighbours": 4, "spins": "opposed", "J_meV": 0.01}, {"pair": "Mn–Mn", "distance_Å": 4.96, "neighbours": 2, "spins": "parallel", "J_meV": -0.04}, {"pair": "Mn–Mn", "distance_Å": 5.01, "neighbours": 2, "spins": "parallel", "J_meV": 0.15}, {"pair": "Mn–Mn", "distance_Å": 5.76, "neighbours": 2, "spins": "parallel", "J_meV": -0.17}]}, "ground_state": {"method": "r²SCAN+U", "program": "dft", "energy_above_hull_meV_per_atom": 12, "magnetic_order": "antiferromagnetic"}, "notes_on_the_results": {"notes": ["Those differ slightly, which adds to the error of any difference between the runs, and can by itself fail a check.", "They are fitted to E = −Σ J e·e over pairs of unit vectors, so a positive J favours parallel spins. There are 16 couplings, out to 6.4 Å, which take in those of longer bonds. Of the couplings, 4 are too small to tell from none, and taken as none. The fit has no separate term for one bond within that reach, at 5.73 Å, so its coupling is either missing or taken in by others. The fit misses the energies by 0.01 meV per spin, where those energies span 8.9 meV per spin.", "All of one atom's couplings add up to: Ni +8.96, Mn +8.74 meV. In such a sum each counts as positive where it favours this order. In the model, parallel spins lie 8.0 meV per spin above this order, with the structure held.", "Cooled in UppASD, the model ends in a spiral or canted state, 0.84 meV per spin below this order. That gain is 16.0% of the cooled state's energy. In that state the Ni–Mn pairs at 2.86 Å that are parallel in this order have a mean cosine of −0.68, and the Ni–Mn pairs at 2.86 Å that are opposed in this order have a mean cosine of −0.73.", "In a classical Monte Carlo (UppASD) the cooled state orders at 14 K, against 41 K in mean field. Since that state isn't the collinear order that was calculated, neither of its temperatures is given as a value.", "With the same couplings, quantum spins that all had one S would have mean-field and Curie–Weiss temperatures (S + 1)/S times as large as these classical ones. But the model's moments differ in size, and if the real spins do too, no such factor holds."]}, "run_times": {"this_property": ["r²SCAN+U single point, 17 runs (spin-polarised): from 35 s (12 atoms, 100 k-points) to 6.1 min (24 atoms, 48 k-points) on 4 vCPUs (Intel Xeon), summing to 35 min.", "r²SCAN+U single point, 7 runs (24 atoms, 48 k-points, spin-polarised): 32 s to 3.6 min each on 16 vCPUs (Intel Xeon), summing to 12 min.", "r²SCAN+U single point (24 atoms, 48 k-points, spin-polarised): 4.2 min on 16 vCPUs (Intel Xeon).", "UppASD, classical Heisenberg Monte Carlo temperature scan with the model's ground state (4 spins and 34 couplings per cell, supercells of some thousands of spins): 25 s on 16 vCPUs (Intel Xeon).", "Together these used 6.9 vCPU-hours."]}}